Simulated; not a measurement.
{"series": "MoCp(CO)(NO)* (Cp is cyclopentadienyl, C5H5), on the clean faces of conductors", "what_changes": "the face", "about": "These values are gathered from the members' own records, and the series may have further members that aren't given here. A pair of members is compared in the methods that have both. The methods disagree on it if two put it in opposite orders, each by more than any stated margin, and it's otherwise too close to tell if one is within that margin. Signs are counted likewise. A percentage is null where the mean size is within the margin. Agreement between methods doesn't show that they're right.", "quantities": [{"quantity": "the energy of Mo(solid) + 6 CH4(g) + 2 H2O(g) + NH3(g) → MoCp(CO)(NO)* + 13 H2(g), in eV", "methods_and_checks": ["Plane-wave PAW DFT. rev-vdW-DF2 made the structures and vibrations, from starts that learned potentials proposed, and r²SCAN+rVV10, optB88-vdW and RPBE are single points on those structures. optB88-vdW is close kin to rev-vdW-DF2, so their agreement shows little, and RPBE has no dispersion, so it binds large fragments too weakly. A star marks what is adsorbed. Each fragment is alone in its cell on a clean face, where a film that grows is crowded and rough. Energies are electronic, with no zero-point energy unless they say so. Against 9 binding energies of H, O and small molecules on Ru, Rh and Ir, derived from measurements, the mean absolute error was 0.33 eV (29% of the mean size) in rev-vdW-DF2, 0.49 (43%) in r²SCAN+rVV10, 0.33 (29%) in optB88-vdW and 0.29 (25%) in RPBE. In rev-vdW-DF2, all of them were too strong. RPBE's error is mostly that of NH₃ and two alkanes, which it binds too weakly or not at all. In rev-vdW-DF2, 7 differences between them of over 0.2 eV (0.61 on average) were 25% off, and 100% had the right sign. So rev-vdW-DF2 missed our pass mark (0.2 eV and 25%, with differences under 50% off and 85% right in sign). Trends between faces are barely tested. No measured case had a halogen, a precursor or a large ligand, or was on Mo or a compound. In all 26 whole reactions that were checked against tabulated enthalpies (of metal halides, carbonyls and RuO₄), all four methods put the way from the gaseous precursor to the film too far uphill, by a mean 1.6 to 1.9 eV a molecule (47% to 57% of the mean size). Their spread doesn't show this error, and how it's shared among the steps is unknown."], "members": [{"member": "Mo(110)", "rev-vdW-DF2": 4.82, "r²SCAN+rVV10": 5.64, "optB88-vdW": 4.66, "RPBE": 7.54}, {"member": "Mo(111)", "rev-vdW-DF2": 5.27, "r²SCAN+rVV10": 6.11, "optB88-vdW": 5.13, "RPBE": 7.96}, {"member": "Mo(321)", "note": "In DFT 3 of its 4 starts didn't stay whole, and the lowest of those became MoCpN(CO)* + O*, so this minimum may be a high and short-lived one, whose energy is no guide to how strongly the face binds it.", "rev-vdW-DF2": 4.71, "r²SCAN+rVV10": 5.43, "optB88-vdW": 4.66, "RPBE": 7.76}], "agreement": {"margin": 0.05, "all methods but RPBE": {"on_each_member's_sign": {"agree": 3, "disagree": 0}, "on_each_pair's_order": {"agree": 2, "disagree": 0, "too_close_to_tell": 1}}, "all methods": {"on_each_member's_sign": {"agree": 3, "disagree": 0}, "on_each_pair's_order": {"agree": 2, "disagree": 1}}, "r²SCAN+rVV10 against rev-vdW-DF2": {"on_each_member's_sign": {"agree": 3, "disagree": 0}, "on_each_pair's_order": {"agree": 3, "disagree": 0}, "mean_difference": 0.793, "mean_absolute_difference_as_percent_of_the_mean_size": 16.1, "mean_absolute_difference_in_changes_between_members_as_percent_of_their_mean_size": 21.4}, "optB88-vdW against rev-vdW-DF2": {"on_each_member's_sign": {"agree": 3, "disagree": 0}, "on_each_pair's_order": {"agree": 2, "disagree": 0, "too_close_to_tell": 1}, "mean_difference": -0.117, "mean_absolute_difference_as_percent_of_the_mean_size": 2.4, "mean_absolute_difference_in_changes_between_members_as_percent_of_their_mean_size": 19.6}, "RPBE against rev-vdW-DF2": {"on_each_member's_sign": {"agree": 3, "disagree": 0}, "on_each_pair's_order": {"agree": 2, "disagree": 1}, "mean_difference": 2.82, "mean_absolute_difference_as_percent_of_the_mean_size": 57.2, "mean_absolute_difference_in_changes_between_members_as_percent_of_their_mean_size": 64.3}}}]}